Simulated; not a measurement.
{"compound": "Lu(C10H10F7O2)3(bipy)", "formula": "C40H38F21LuN2O6", "g_per_mol": 1216.7, "ligands_with_charges_guessed_from_their_bond_lengths": {"C10H10F7O2": "CC(C)(C)C(=O)C=C([O-])C(F)(F)C(F)(F)C(F)(F)F, bound by 2 O in the start", "bipy": "c1ccnc(c1)-c1ccccn1, bound by 2 N in the start"}, "crystal": "This packing is hypothetical. The start is the measured structure of Dy(C10H10F7O2)3(bipy) (at 180 K, Gao et al., 2016, doi:10.1039/C5CE02571K; COD 7224101), with its Dy replaced by Lu. A real crystal of the compound, if there is one, may pack or join in another way, which would probably make it less volatile. As it's used here, it's in P2_1/c and is made of molecules, with 4 C40H38F21LuN2O6 in a primitive cell.", "method": "Plane-wave PAW DFT in VASP 6.6.1, at 520 eV, without spin–orbit coupling. rev-vdW-DF2 relaxed the crystal, with its cell and in its starting symmetry unless a mode at Γ proved clearly unstable, and the free molecule. r²SCAN-D4, r²SCAN+rVV10 and, in all but the dearest crystals, PBE0-D4 are single points on those structures. The compound is taken to stay this crystal and to evaporate whole: melting, other crystal forms, the loss of a ligand and decomposition weren't calculated, so a value doesn't show that it can be sublimed. Each molecule is in a cube that keeps it over 9 Å from its images, with a dipole correction. The crystal's k-mesh is 2×1×1 for its energies, in a primitive cell of 13.6×17.6×20.3 Å, and repeats over at least 10.5 Å for its relaxation. PBE0's exact exchange is cut off at 7 Å in both phases. No larger or smaller molecule was tried in the vapour. Its vibrations weren't calculated, so it has no vapour pressure, and the crystal's stability is untested.", "known_errors": ["In a check against measurements, rev-vdW-DF2 met our marks for enthalpies and temperatures, but missed our mark for changes between like compounds. They're mostly halides, carbonyls, cyclopentadienyls and β-diketonates, with no amide or alkoxide. Some vibrations, single points and gases' shapes were redone after its first scores.", "On 69 measured crystals the enthalpy's mean error was 13% in rev-vdW-DF2, 13% in r²SCAN-D4, 19% in r²SCAN+rVV10 and 11% in PBE0-D4, with biases of +8%, +3%, +17% and +3%. Part of that is the measurements', as two of one compound differ by 13% on average, in the 39 that have several. In rev-vdW-DF2 the change between 92 like pairs was off by 14 kJ/mol (81% of its mean size), with the right sign in 40 of the 53 changes of 10 kJ/mol or more.", "On 29, the kelvins at which a measured pressure is reached were off by 8%, 12%, 8% and 12%, in that order of methods, and the pressures by a mean 1.0, 1.6, 1.0 and 1.7 powers of ten. For the 16 metal-organics, hypothetical packings included, log10 of the calculated pressure over the measured one averaged +1.2, +1.9, +0.1 and +2.4, and 9 M(acac)3's entropies of sublimation were 12 to 20% too high, which r²SCAN+rVV10's high enthalpies offset.", "Hypothetical packings were off by 24% in 25 enthalpies and 15% in 6 temperatures, in rev-vdW-DF2. The worst temperature, ZrBr4's, was off by -44%.", "A second DFT program, our DFT code, repeated 44 early crystals' static energies on the same structures. It differed by a mean 1.5% in r²SCAN+rVV10, but was always lower in rev-vdW-DF2: by 4 to 7% for compounds with carbon, and by up to 18% for halides.", "In small crystals, 680 eV (six tested) or finer grids (five) moved the static energies by 0.6% at most. Another 3 Å on the least vacuum and the mesh's least repeat (eleven) moved them by up to 0.3%, or 2% in SbI3. A larger cell for the vibrations moved six crystals' entropies by up to 1.6%, and their lowest optical modes by up to 7%, but in 39 whose first cell had forces of over 0.04 eV/Å it moved the entropy by up to 6%, and in 17 of those a low mode by 10 to 58%. ", "For a random 30 early molecules of over 35 atoms, a longer search of the gas's shapes, from another seed, gained at most 0.6 kJ/mol (0.3% of the static energy). "], "spin": {"net_unpaired_electrons": "0", "about": "No other spin of the crystal's own molecule was calculated. The 4f shell of Lu is held in the core, and isn't counted."}, "sublimation": [{"change": "Lu(C10H10F7O2)3(bipy), crystal → Lu(C10H10F7O2)3(bipy), gas", "static_energy_kJ_per_mol": {"rev-vdW-DF2": 195.8, "r²SCAN-D4": 177.7, "r²SCAN+rVV10": 222.3, "PBE0-D4": 159.4, "range": "62.9 kJ/mol, 33% of their mean size"}, "enthalpy_at_298_K_kJ_per_mol_guessed_as_2RT_less": {"rev-vdW-DF2": 190.8, "r²SCAN-D4": 172.7, "r²SCAN+rVV10": 217.4, "PBE0-D4": 154.4, "range": "63.0 kJ/mol, 34% of their mean size"}}], "parts_of_the_first_static_energy_kJ_per_mol": {"parting_the_rigid_molecules_in_rev-vdW-DF2": 213.0, "their_relaxing_in_the_gas_in_rev-vdW-DF2": -17.2, "the_D4_term_of_r²SCAN-D4": 122.9, "the_D4_term_of_PBE0-D4": 186.9}, "in_rev-vdW-DF2": {"mean_bonds_Å": {"relaxed_crystal": {"Lu–O": 2.264, "Lu–N": 2.478}, "gas": {"Lu–O": 2.256, "Lu–N": 2.483}}, "crystal": {"density_g_per_cm3": 1.773, "short_contacts_between_molecules_Å": {"F···C": 3.0, "H···H": 2.18, "F···H": 2.51}, "space_group": "P2_1/c", "hall_symbol": "-P 2ybc", "cell_Å_and_degrees": [13.571, 20.298, 17.608, 90.0, 109.971, 90.0], "fractional_sites": "Lu 0.2477 0.0107 0.7683; F 0.7475 0.1608 0.9461; F 0.6869 0.2108 0.8290; F 0.6467 0.2483 0.9315; F 0.7173 0.0254 0.7642; F 0.7254 0.1238 0.7141; F 0.6817 0.0383 0.6333; F 0.5749 0.1649 0.5388; F 0.4188 0.1663 0.4449; F 0.4904 0.0722 0.4976; F 0.6094 0.0660 0.9717; F 0.5526 0.1626 0.9990; F 0.9176 0.9537 0.8027; F 0.8168 0.9382 0.6752; F 0.3043 0.0597 0.5225; F 0.2506 0.1637 0.5039; F 0.5825 0.0999 0.8206; F 0.4817 0.1858 0.8238; F 0.8796 0.0792 0.6565; F 0.9171 0.0807 0.7898; F 0.4911 0.1097 0.6470; F 0.4334 0.2093 0.6007; O 0.4021 0.0529 0.8476; O 0.0735 0.0046 0.7469; O 0.2914 0.0579 0.6672; O 0.2308 0.0246 0.8906; O 0.1753 0.9472 0.6564; O 0.1994 0.1174 0.7638; N 0.2447 0.8987 0.8220; N 0.3872 0.9361 0.7565; C 0.2191 0.7687 0.8629; C 0.5284 0.8495 0.7254; C 0.1555 0.8185 0.8752; C 0.5277 0.9158 0.7054; C 0.2961 0.7850 0.8306; C 0.4584 0.8272 0.7618; C 0.3679 0.0955 0.9636; C 0.9999 0.9240 0.6431; C 0.2382 0.1709 0.6582; C 0.1714 0.8827 0.8542; C 0.4568 0.9574 0.7233; C 0.3073 0.8507 0.8105; C 0.3872 0.8716 0.7755; C 0.4258 0.0861 0.9130; C 0.9995 0.9678 0.7035; C 0.2789 0.1146 0.6350; C 0.2720 0.0613 0.9513; C 0.0903 0.9175 0.6198; C 0.1988 0.1693 0.7233; C 0.2896 0.0812 0.0983; C 0.1482 0.0071 0.0107; C 0.1396 0.1286 0.9835; C 0.1922 0.8743 0.5357; C 0.0528 0.8041 0.5600; C 0.0022 0.9051 0.4710; C 0.2287 0.2510 0.8326; C 0.0458 0.2133 0.7544; C 0.1406 0.2890 0.6898; C 0.6634 0.1929 0.8952; C 0.7437 0.0587 0.7074; C 0.4789 0.1361 0.5137; C 0.5370 0.1154 0.9395; C 0.8990 0.9755 0.7245; C 0.3136 0.1199 0.5599; C 0.5648 0.1475 0.8690; C 0.8619 0.0487 0.7202; C 0.4288 0.1437 0.5808; C 0.2140 0.0690 0.0120; C 0.0848 0.8749 0.5465; C 0.1530 0.2313 0.7484; H 0.2095 0.7176 0.8785; H 0.5830 0.8151 0.7131; H 0.0944 0.8083 0.9009; H 0.5813 0.9356 0.6770; H 0.3470 0.7467 0.8214; H 0.4591 0.7756 0.7787; H 0.4014 0.1259 0.0170; H 0.9282 0.8975 0.6104; H 0.2326 0.2157 0.6231; H 0.1247 0.9237 0.8636; H 0.4542 0.0099 0.7099; H 0.3298 0.1290 0.1042; H 0.3497 0.0423 0.1178; H 0.2453 0.0815 0.1403; H 0.1981 0.9630 0.0277; H 0.0898 0.9992 0.9502; H 0.1065 0.0131 0.0541; H 0.0927 0.1342 0.0234; H 0.0856 0.1212 0.9212; H 0.1835 0.1748 0.9858; H 0.2164 0.9242 0.5253; H 0.2532 0.8544 0.5896; H 0.1885 0.8432 0.4835; H 0.1085 0.7825 0.6157; H 0.0529 0.7728 0.5087; H 0.9736 0.8019 0.5640; H 0.0258 0.9548 0.4590; H 0.9247 0.9084 0.4777; H 0.9941 0.8743 0.4177; H 0.3075 0.2616 0.8308; H 0.2364 0.2110 0.8764; H 0.1997 0.2956 0.8538; H 0.0131 0.2561 0.7763; H 0.0534 0.1717 0.7959; H 0.9898 0.1988 0.6949; H 0.2166 0.3064 0.6878; H 0.1034 0.3307 0.7094; H 0.0910 0.2757 0.6277"}, "gas": {"Lu(C10H10F7O2)3(bipy)": {"search": "The learned potential OrbMol-v2 relaxed 88 shaken starts, with any groups turned, and no other isomer tried. DFT relaxed the shape that it has in the crystal's start, and the potential's lowest. The second ended lower, by 8.3 kJ/mol.", "ligand_atoms_at_bonding_distance": "Lu has 2 N and 6 O", "dipole_D": 8.7, "structure_Å": "Lu -0.444 -0.224 -0.293; F 5.008 -4.611 -0.841; F 3.895 -5.794 0.629; F 3.487 -6.046 -1.519; F -3.729 2.993 5.119; F -4.573 4.573 3.845; F -5.662 2.690 4.119; F 3.592 4.391 -1.923; F 4.570 3.356 -0.250; F 2.397 3.184 -0.535; F 0.854 -4.904 -1.654; F 1.211 -5.581 0.428; F -2.161 4.371 2.570; F -1.493 2.497 3.555; F 5.147 0.633 -0.746; F 3.965 -0.302 -2.374; F 2.906 -3.239 -1.609; F 3.016 -3.251 0.613; F -3.817 1.247 2.876; F -4.448 2.983 1.641; F 2.769 1.997 -2.987; F 4.962 2.243 -2.801; O 0.364 -2.313 -0.646; O -1.327 1.227 1.213; O 1.637 0.247 -0.989; O -1.711 -1.570 0.970; O -0.623 1.774 -1.379; O 0.845 -0.429 1.524; N -2.741 -0.091 -1.229; N -0.621 -0.715 -2.719; C -5.231 0.592 -2.267; C -0.697 -0.979 -5.491; C -5.024 0.573 -0.890; C 0.480 -1.226 -4.789; C -4.180 0.252 -3.115; C -1.837 -0.606 -4.785; C -0.529 -3.604 1.167; C -1.640 3.320 0.087; C 3.063 0.113 0.936; C -3.761 0.223 -0.418; C 0.471 -1.086 -3.403; C -2.938 -0.092 -2.566; C -1.769 -0.478 -3.392; C 0.296 -3.361 0.073; C -1.672 2.451 1.171; C 2.769 0.309 -0.408; C -1.532 -2.682 1.562; C -1.130 2.918 -1.180; C 2.055 -0.255 1.867; C -2.250 -4.349 3.378; C -3.922 -2.890 2.210; C -2.243 -1.871 3.787; C -0.454 5.190 -2.021; C -0.598 3.256 -3.614; C -2.701 4.209 -2.626; C 2.039 -1.936 3.690; C 1.433 0.467 4.148; C 3.827 -0.174 3.721; C 3.797 -5.148 -0.554; C -4.427 3.238 3.987; C 3.588 3.261 -1.175; C 1.245 -4.480 -0.403; C -2.230 2.993 2.511; C 3.922 0.649 -1.371; C 2.731 -4.010 -0.496; C -3.721 2.608 2.746; C 3.805 2.027 -2.098; C -2.477 -2.977 2.736; C -1.213 3.893 -2.363; C 2.369 -0.467 3.354; H -6.202 0.868 -2.682; H -0.732 -1.079 -6.577; H -5.817 0.831 -0.187; H 1.398 -1.525 -5.298; H -4.331 0.261 -4.194; H -2.768 -0.421 -5.318; H -0.433 -4.555 1.682; H -2.010 4.333 0.221; H 4.091 0.229 1.263; H -3.538 0.188 0.649; H 1.366 -1.268 -2.808; H -2.422 -5.171 2.665; H -2.953 -4.481 4.215; H -1.231 -4.447 3.784; H -4.111 -3.655 1.439; H -4.119 -1.901 1.772; H -4.630 -3.054 3.038; H -2.975 -1.975 4.604; H -2.347 -0.874 3.336; H -1.233 -1.947 4.221; H 0.606 4.982 -1.809; H -0.503 5.882 -2.877; H -0.884 5.703 -1.148; H 0.454 2.985 -3.450; H -0.654 3.967 -4.453; H -1.136 2.339 -3.901; H -3.176 4.704 -1.766; H -3.265 3.287 -2.844; H -2.788 4.878 -3.497; H 2.151 -2.102 4.774; H 2.716 -2.627 3.164; H 1.007 -2.178 3.397; H 1.574 0.302 5.228; H 0.382 0.278 3.889; H 1.652 1.525 3.930; H 4.525 -0.842 3.194; H 3.969 -0.330 4.801; H 4.102 0.869 3.496"}}}, "run_times": ["r²SCAN single point on a molecule, to choose its spin, in VASP (108 atoms): 227 s on 32 vCPUs (AMD EPYC).", "rev-vdW-DF2 relaxation of a crystal and its cell in VASP, 2 runs (432 atoms): 7,157 to 11,308 s each on 32 vCPUs (AMD EPYC, Intel Xeon).", "single points on a crystal, up to r²SCAN+rVV10, in VASP (432 atoms): 13,752 s on 32 vCPUs (AMD EPYC).", "single points on a crystal, up to PBE0, in VASP (432 atoms): 40,349 s on 32 vCPUs (Intel Xeon).", "rev-vdW-DF2 single point on a molecule in its crystal's shape, in VASP (108 atoms): 596 s on 32 vCPUs (Intel Xeon).", "a search of a molecule's shapes, with the learned potential OrbMol-v2 (108 atoms): 1,894 s on 8 vCPUs (AMD EPYC).", "rev-vdW-DF2 relaxation of a molecule in VASP, 2 runs (108 atoms): 8,162 to 12,014 s each on 32 vCPUs (Intel Xeon).", "single points on a molecule, up to r²SCAN+rVV10, in VASP (108 atoms): 3,034 s on 32 vCPUs (AMD EPYC).", "single points on a molecule, up to PBE0, in VASP (108 atoms): 5,888 s on 32 vCPUs (Intel Xeon)."]}